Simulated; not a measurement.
{"formula": "CuAlP2S6", "space_group": "R3", "property": "lattice thermal conductivity", "of": {"temperature_K": 600}, "method": {"name": "the phonons' Boltzmann equation with three-phonon, four-phonon and isotope scattering, and wave-like tunnelling between branches, on forces from r²SCAN+rVV10", "program": "The DFT code, phono3py 4.13 and FourPhonon 1.3, with our own scripts for the force constants", "known_error": "In our test of r²SCAN+rVV10 near 300 K on 14 crystals of layers or chains, and none of molecules, it was typically a factor of 1.4 from the measured value, and mostly too high."}, "notes": ["The crystal is taken as perfectly ordered, and any mixing of its elements on one kind of site, as in a solid solution, would usually lower the conductivity, and greatly if their masses differ widely.", "The conductivity is a mean over directions, for the perfect lattice as it is at 0 K, whether or not that survives to this temperature.", "The force constants were fitted to the forces in 142 randomly displaced supercells, with Born charges found by perturbation theory with r²SCAN.", "Across weak bonds the value is the least sure: in three layered crystals, other random supercells moved it by 11 to 24%, and the ratio of the best direction to the worst by up to 37%.", "The strongest bonds set the cubic forces' share, which says little of a loosely held atom.", "The carriers' medians are weighted by the heat that each mode carries, and that of the free path needn't be the product of the other two. These medians follow whichever modes still carry the heat, so more scattering can raise them.", "The carriers' speed along a direction is only its part that way, and the figures that name no direction are of the mean.", "Branches are counted from the lowest at each wavevector.", "The phonons' mesh has 1,089 wavevectors, and a listed mode's share of the heat is that of all its equivalent wavevectors together. The modes nearest Γ also stand for the longer waves that the mesh misses, so their shares, and those of the lowest frequencies, depend on the mesh. The four-phonon rates are sampled at random, so the lifetime and share of a mode that is scattered mostly that way can be far off.", "Tunnelling between branches is in the conductivity, and is left out of the shares of the heat and of the medians.", "An element's sites are numbered in the order in which the structure lists them.", "Wavevectors q are in the reciprocal axes of the conventional cell.", "The remaining notes are on the crystal's structure and ground state.", "r²SCAN+rVV10 puts Cu's and Ag's filled d levels too high, so such a compound's gap is typically 0.6 to 1.1 eV too narrow, and can close."], "caution": "Some of these results are doubtful; see the notes after them.", "values": {"conductivity_W_per_m_K": 2.3, "conductivity_by_axis_W_per_m_K": {"a": 3.2, "b": 3.2, "c": 0.54}, "isotopically_pure_conductivity_W_per_m_K": 2.4, "conductivity_in_100_nm_grains_W_per_m_K": 1.7, "conductivity_by_axis_within_one_100_nm_grain_W_per_m_K": {"a": 2.4, "b": 2.4, "c": 0.43}, "frequency_below_which_heat_is_carried_in_100_nm_grains_cm-1": {"50%": 49, "90%": 106}, "percent_of_heat_by_the_lowest_three_branches_in_100_nm_grains": 75, "lattice_thermal_diffusivity_mm2_per_s": 1.2, "isochoric_heat_capacity_MJ_per_m3_K": 2.0, "heat_carriers": {"median_free_path_nm": 30, "median_speed_km_per_s": 3.6, "median_lifetime_ps": 8.5, "percent_of_heat_capacity_that_carries_half_the_heat": 0.52}, "heat_carriers_along_the_best_direction": {"median_speed_km_per_s": 3.2, "median_lifetime_ps": 8.3, "percent_of_heat_capacity_that_carries_half_the_heat": 0.28}, "heat_carriers_along_the_worst_direction": {"median_speed_km_per_s": 1.8, "median_lifetime_ps": 8.9, "percent_of_heat_capacity_that_carries_half_the_heat": 0.14}, "frequency_below_which_heat_is_carried_cm-1": {"50%": 45, "90%": 98}, "percent_of_heat_by_frequency_cm-1": {"0 to 40": 26, "40 to 60": 39, "60 to 80": 17, "80 to 100": 8, "100 to 120": 4, "over 120": 5}, "percent_of_heat_by_branch": {"1": 17, "2": 35, "3": 28, "4": 9, "5": 4, "6": 3, "7 to 30": 4}, "modes_that_carry_the_most_heat": [{"branch": 3, "at": "q = (1/11, 0, 0)", "equivalent_wavevectors": 6, "frequency_cm-1": 41, "speed_km_per_s": 6.7, "lifetime_ps": 15, "percent_of_heat": 6.7}, {"branch": 3, "at": "q = (1/11, 0, 1/3)", "equivalent_wavevectors": 6, "frequency_cm-1": 42, "speed_km_per_s": 6.5, "lifetime_ps": 13, "percent_of_heat": 4.7}, {"branch": 3, "at": "q = (0, 1/11, 1/3)", "equivalent_wavevectors": 6, "frequency_cm-1": 42, "speed_km_per_s": 6.5, "lifetime_ps": 12, "percent_of_heat": 4.5}, {"branch": 2, "at": "q = (1/11, 0, 0)", "equivalent_wavevectors": 6, "frequency_cm-1": 25, "speed_km_per_s": 4.1, "lifetime_ps": 27, "percent_of_heat": 4.5}, {"branch": 2, "at": "q = (1/11, 0, 1/3)", "equivalent_wavevectors": 6, "frequency_cm-1": 26, "speed_km_per_s": 4.0, "lifetime_ps": 28, "percent_of_heat": 3.8}, {"branch": 2, "at": "q = (0, 1/11, 1/3)", "equivalent_wavevectors": 6, "frequency_cm-1": 26, "speed_km_per_s": 3.9, "lifetime_ps": 25, "percent_of_heat": 3.4}, {"branch": 3, "at": "q = (1/11, 0, 2/3)", "equivalent_wavevectors": 6, "frequency_cm-1": 45, "speed_km_per_s": 5.6, "lifetime_ps": 8.7, "percent_of_heat": 1.9}, {"branch": 3, "at": "q = (0, 1/11, 2/3)", "equivalent_wavevectors": 6, "frequency_cm-1": 45, "speed_km_per_s": 5.6, "lifetime_ps": 8.5, "percent_of_heat": 1.8}], "heat_capacity_weighted_anharmonic_linewidth_percent_of_frequency": 4.7, "cubic_forces_at_classical_thermal_displacements_percent_of_harmonic": 23, "four_phonon_percent_of_heat_carrying_phonons_scattering": 17, "tunnelling_percent_of_conductivity": 9}, "structure": {"cell": {"a": 5.952, "c": 19.341}, "sites": [["Cu", "3a", 0, 0, 0], ["Al", "3a", 0, 0, 0.4106], ["P", "3a", 0, 0, 0.6802], ["P", "3a", 0, 0, 0.793], ["S", "9b", 0.0055, 0.3501, 0.1514], ["S", "9b", 0.0191, 0.6426, 0.9856]], "relaxed_in": "r²SCAN+rVV10", "starting_structure": "a calculated one, made by putting other elements into a structure from the Materials Project or the Crystallography Open Database and relaxing it with the learned potential PET-OMat"}, "ground_state": {"method": "r²SCAN+rVV10", "program": "dft", "energy_above_hull_meV_per_atom": 3, "magnetic_order": "none"}, "notes_on_the_results": {"notes": ["The conductivity would be 24% higher without four-phonon scattering, and 3% lower in the relaxation-time approximation.", "Our own correction for the longest sound waves, which phono3py's mesh samples poorly, gives 12% of the conductivity.", "The grains' walls are taken to scatter every phonon. The conductivity in grains includes 0.22 W/(m K) of tunnelling, which was calculated again with the walls' scattering added to the modes' widths. The values by axis within one grain include tunnelling.", "Tunnelling isn't calculated again for the mean values without four-phonon scattering and with one isotope of each element, but is held at 0.22 W/(m K).", "By the fitted force constants, the lowest optical mode at Γ is 64 cm⁻¹, moving the atoms mostly along c, with 80% of its kinetic energy on Cu and 13% on S; and the lowest mode of the waves that double the cell, at q = (0, 0, 3/2), is 28 cm⁻¹, moving the atoms mostly perpendicular to c, with 55% of its kinetic energy on S (28% on S1 and 27% on S2), 19% on Cu and 18% on P. Under 40 cm⁻¹ the fit can be off by tens of cm⁻¹, and can hide a weak instability. A mode can be low because its atoms are heavy, so these shares needn't show which atom is held most loosely.", "At 600 K its phonons are strongly damped. Heat then also shifts their frequencies, which is left out, and can change the value by a third or more.", "A separate calculation of its harmonic spectrum, by frozen waves, found no imaginary mode at its own wavevectors."]}, "run_times": {"this_property": ["Drawing of randomly displaced supercells: 1 s on 4 vCPUs (AMD EPYC).", "r²SCAN+rVV10 single point, 144 runs: from 4 s (30 atoms, 12 k-points) to 19 s (50 atoms, 18 k-points) on 16 vCPUs, summing to 24 min.", "r²SCAN+rVV10 single point, 2 runs (30 atoms, 9 k-points): 15 s each on 4 vCPUs (AMD EPYC).", "r²SCAN DFPT permittivity and Born charges with their ground state (10 atoms, 81 k-points, further k-points of its own for the field's response): 29 s on 4 vCPUs (Intel Xeon 6975P-C).", "phono3py and FourPhonon, phonon Boltzmann transport with three-phonon scattering and randomly sampled four-phonon processes, after a fit of force constants to given forces (10 atoms, 1,089 three-phonon q-points): 4.8 min on 16 vCPUs (AMD EPYC).", "Together these used 7.8 vCPU-hours."]}}